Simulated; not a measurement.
{"formula": "FeGe2", "space_group": "I4/mcm", "property": "a calculation that gave no result", "of": "relaxed structure and ground state", "method": {"name": "r²SCAN-L", "program": "VASP 6.6.1", "in_general": "The crystal is relaxed with density functional theory in VASP, a plane-wave PAW code, using r²SCAN-L, a meta-GGA functional that takes the density's Laplacian in place of the orbitals' kinetic energy, with spin. DFT starts from a learned potential's guess (PET-MAD or PET-OMat) where that lies near the starting structure, and from the starting structure too where the guess goes far. A few collinear magnetic orders are tried wherever a moment survives, and the relaxation keeps the starting symmetry unless such an order lowers it. All this is at 0 K, for perfectly ordered crystals, without zero-point energy, spin–orbit coupling, a Hubbard U or long-range dispersion forces. VASP gives the energies, forces and stresses, and our own optimiser moves the atoms and the cell, with the stress corrected for the finite cutoff. With moments it converges badly in VASP at these settings. In our tests on 16 small magnets a tenth of its runs failed, and only four crystals had a result after four or more hours on 16 CPUs. Four elements that it doesn't take here converged in it to energies that seem too low by over 0.1 eV per atom, and a compound could do the same."}, "notes": ["Its times may leave out other runs that it had begun."], "structure": {"relaxed_in": null, "starting_structure": "a calculated one from the Materials Project", "before_relaxation": {"space_group": "I4/mcm", "cell": {"a": 5.919, "c": 4.903}, "sites": [["Fe", "4a", 0, 0, 0.25], ["Ge", "8h", 0.1549, 0.6549, 0]]}}, "notes_on_the_results": {"notes": ["The electrons did not reach self-consistency."]}, "run_times": {"this_calculation": ["VASP, r²SCAN-L single point (6 atoms, 63 k-points, spin-polarised, light settings): 2.7 min on 4 vCPUs (Intel Xeon).", "The learned potential PET-OMat, finite-difference Hessian to precondition DFT's relaxation (6 atoms): 7 s on 4 vCPUs (AMD EPYC).", "VASP, r²SCAN-L relaxation, with its SCF unconverged, 2 runs (6 atoms, 6×6×6 k-mesh, spin-polarised): 24 min each on 16 vCPUs (AMD EPYC).", "VASP, check of an input that wasn't run, unfinished: 2 s on 16 vCPUs (AMD EPYC).", "Together these used 13 vCPU-hours."]}}